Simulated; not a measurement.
{"material": "amorphous As₂₀Se₆₀Te₂₀", "nominal_atomic_percent": {"As": 20.0, "Se": 60.0, "Te": 20.0}, "how_its_cells_were_made": "A learned potential (a NEP) cooled 6 melts of about 100 atoms (starting temperature 1200 K) at 0.7 K/ps, under 0.3 GPa, and another, PET-MAD, annealed them. VASP, in r²SCAN+rVV10 without spin, then relaxed each glass's atoms and volume at 0 K. The melts were cooled under a load, which was chosen to bring six trial glasses near their measured densities. So fast a quench leaves more disorder than a real glass has, and the composition may really crystallise or unmix.", "cell": "Number 5 of 6. One cell's values scatter about the glass's.", "atoms_in_the_cell": {"As": 20, "Se": 60, "Te": 20}, "structure": {"method": "A learned potential's quench, last relaxed in r²SCAN+rVV10 by our DFT code.", "cubic_cell_side_angstrom": 14.53, "positions_angstrom": {"As": [[1.35, 4.29, 12.68], [2.1, 0.76, 10.96], [7.75, 10.15, 4.23], [6.86, 1.27, 0.05], [4.04, 7.12, 10.29], [3.53, 7.04, 6.05], [12.72, 4.92, 2.11], [9.06, 12.37, 0.91], [10.5, 2.98, 9.39], [0.36, 12.55, 12.6], [9.99, 6.27, 8.01], [3.37, 13.21, 8.29], [10.4, 14.39, 3.91], [14.44, 8.64, 14.51], [13.14, 5.36, 9.98], [9.31, 0.93, 12.55], [12.22, 11.23, 0.34], [3.45, 7.3, 14.07], [10.1, 11.4, 9.28], [2.43, 0.71, 3.06]], "Se": [[9.7, 6.02, 4.31], [10.04, 10.97, 3.91], [7.93, 10.93, 8.33], [7.37, 0.96, 11.13], [5.9, 7.37, 5.57], [10.04, 12.65, 5.56], [7.2, 5.56, 14.38], [10.91, 1.56, 5.49], [9.82, 4.01, 7.31], [7.74, 8.62, 2.31], [13.11, 9.24, 4.99], [12.89, 3.08, 9.21], [5.5, 2.15, 8.43], [11.83, 5.04, 4.41], [5.9, 2.27, 12.6], [2.33, 5.93, 9.19], [2.25, 11.28, 7.33], [6.44, 5.55, 7.05], [7.63, 6.71, 8.72], [4.88, 5.05, 11.19], [2.13, 2.75, 14.29], [8.1, 0.59, 3.38], [10.85, 14.43, 11.04], [11.78, 2.7, 1.75], [10.79, 5.98, 10.29], [13.23, 11.61, 11.12], [2.06, 11.86, 11.03], [6.63, 12.08, 9.87], [5.82, 13.66, 0.25], [0.97, 2.71, 2.99], [1.54, 13.99, 4.89], [1.77, 3.09, 10.54], [4.13, 9.29, 0.73], [6.72, 9.17, 13.07], [10.94, 9.44, 8.16], [13.13, 12.17, 2.38], [1.35, 14.27, 1.13], [2.75, 8.39, 12.04], [2.44, 8.56, 4.5], [3.52, 9.65, 8.51], [12.88, 8.03, 12.75], [1.32, 6.73, 0.53], [0.19, 2.82, 5.2], [5.46, 2.4, 1.68], [10.08, 10.16, 0.71], [4.57, 3.67, 4.91], [4.13, 12.15, 12.16], [13.49, 3.96, 13.01], [14.4, 0.26, 11.73], [10.03, 3.28, 12.61], [6.32, 11.83, 3.33], [3.03, 5.36, 4.36], [13.66, 6.16, 7.79], [13.86, 9.32, 11.05], [8.16, 4.52, 3.4], [11.05, 13.35, 14.46], [9.9, 10.78, 11.59], [1.61, 0.28, 8.59], [12.77, 8.26, 1.65], [7.52, 12.52, 13.6]], "Te": [[2.54, 12.04, 1.16], [7.34, 5.51, 11.78], [4.21, 14.07, 5.83], [8.69, 8.49, 11.6], [5.33, 10.11, 11.07], [0.88, 8.0, 8.41], [5.3, 7.93, 2.64], [13.45, 0.63, 5.49], [13.25, 10.23, 7.37], [3.43, 2.48, 6.94], [11.02, 6.39, 0.77], [13.2, 1.79, 14.26], [7.67, 2.35, 5.13], [4.45, 4.09, 0.1], [0.65, 10.76, 2.81], [6.84, 0.28, 7.27], [9.27, 3.82, 0.5], [10.46, 0.5, 8.54], [4.53, 11.32, 5.1], [0.17, 7.28, 4.76]]}}, "density": {"method": "The volume that VASP's r²SCAN+rVV10 gave after the learned potential's quench.", "known_error": "It was about 4% under the measured density in 32 chalcogenide glasses and films.", "g_per_cm3": 4.76}, "thermal_conductivity": {"method": "Calculated by the harmonic theory of Allen and Feldman, in r²SCAN+rVV10 without spin, by our plane-wave PAW DFT code. That relaxed the cell's atoms again at its volume, to 0.003 eV/Å, and found its force constants by perturbation theory, at 300 eV and Γ. They were interpolated to 4×4×4 wavevectors, with the long-ranged forces of the Born charges. A mode's diffusivity sums its couplings to the others by the heat flux, and we gave that sum's delta function a Gaussian's standard deviation of 0.33 meV, which is four spacings of the lower half of the modes. The modes have Bose–Einstein statistics, and the structure is frozen at every temperature. Anharmonicity, the long free paths of sound waves, any electrons' heat and a film's interfaces are left out.", "known_error": "It usually reads low, and it failed its check on changes. For about 35 chalcogenide glasses and films at room temperature, it gave a median of about 0.75 of the measured value, and 0.6 to 1.15 for eight in ten. Most bulk selenides read about 0.7, as did Ge₂Sb₂Te₅, the best-measured film, while one laboratory's films and two Te-rich glasses mostly read high. It followed the changes among bulk Ge–Ga–Se glasses, but among like tellurides it did worse than assuming none. Other temperatures are unchecked, and many such glasses soften or crystallise below 600 K.", "at_300_k_w_per_m_k": 0.146, "along_x_y_and_z_at_300_k_w_per_m_k": [0.17, 0.144, 0.124], "by_temperature_w_per_m_k": {"100 K": 0.135, "150 K": 0.141, "200 K": 0.144, "250 K": 0.145, "300 K": 0.146, "400 K": 0.147, "500 K": 0.147, "600 K": 0.147}}, "dielectric_response": {"method": "Perturbation theory in r²SCAN+rVV10 by our DFT code, on one shifted k-point, with the ions' part from the harmonic modes at Γ. One soft mode can dominate that part in a cell.", "known_error": "These weren't checked against measurements, and defect levels in a quenched cell's gap can inflate them. In 99 chalcogenide cells the electronic constant was a median 6% above that of a method in VASP, and the static one 9%. In this cell, the program warned that the k-points may be too few for this response.", "electronic_dielectric_constant": 11.0, "static_dielectric_constant": 19.1, "mean_born_charges_e": {"As": 1.68, "Se": -0.96, "Te": 1.22}}, "run_times": ["r²SCAN+rVV10 relaxation, perturbation theory with a field and Allen–Feldman sums in our DFT code (100 atoms): 1,362 s on 16 vCPUs (AMD EPYC)."]}